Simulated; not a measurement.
{"material": "amorphous Nb₂O₅", "defect": "interstitial Cu", "method": "These results are calculated by density functional theory, in the hybrid HSE06 unless a key names another functional. The film is modelled by 6 periodic cells, with no surface, which were chosen from 8 for a low energy and a wide gap. First the learned potential PET-MAD-S 1.6 quenched them from the melt at about 60 K/ps, with springs to keep hot anions from pairing. r²SCAN then aged each by keeping whichever of over 100 local disturbances lowered it, and r²SCAN+rVV10 relaxed it to zero stress. Plain r²SCAN then relaxed its atoms once more. Each site is a random hollow of a cell. The film only relaxes about the defect, and isn't melted or annealed with it, so an impurity that was there during growth may be bonded otherwise. The search can move the defect by a bond or more, and to another place at each charge. Our plane-wave PAW DFT code relaxed each charge at fixed volume and spin, first in r²SCAN (500 eV) from distorted starts and from the neighbouring charges' structures, and then in HSE06 (450 eV) from the best of those, at Γ. Spin–orbit coupling and zero-point motion are left out. Charged cells have Kumagai and Oba's correction, and vertical levels that of Gake et al., both in our own code, with the film's dielectric constants from perturbation theory in r²SCAN, at Γ in one to three of its cells.", "known_error": "In our tests, mostly on vacancies, H and main-group guests in oxides and nitrides, a site's thermodynamic level in HSE06 moved by 0.05 eV in VASP at the same structures (root mean square), by 0.2 in a cell four times as large, and by 0.2 with 60% more starts, which moved a mean of six sites by 0.1. Most hardly moved, and a few by 1 eV or more. Those starts moved HSE06's vertical levels by 0.4 eV, and formation energies in both HSE06 and r²SCAN by 0.2, apart from two sites in Si₃N₄. Where we compared them, HSE06's gaps of such cells lay from about 1.5 eV under measured ones (SiO₂ and AlN) to about 1 over (Nb₂O₅), so whether a level near an edge is in a real film's gap isn't settled.", "check_against_measurements": "In HSE06, eleven vertical levels in amorphous oxides were 0.9 eV from measured absorption, photoemission and detrapping energies (root mean square), which misses our bar of 0.6, though an absorption also has the attraction that these leave out. The error in a change was 1.2 eV, against 2.1 for predicting none. HSE06's thermodynamic levels in two silicate glasses failed against redox potentials in melts: under 80% of pairs were in order, and changes were worse than predicting none. A melt compensates each charge and these cells don't, and the errors follow the defect's charge, by about 1 eV for each unit.", "warnings": ["Some of these results are doubtful; see the notes after them."], "definitions": "A level is the Fermi level at which two relaxed charges are equal in energy, whatever barrier lies between them. A vertical level keeps the atoms of its first charge, and has no attraction between electron and hole. Each method's edges are its own highest filled and lowest empty levels of the same cell with nothing added. They can be tail states, and they and the film's own traps can lie on the miscoordinated atoms that a fast quench leaves. U is the level at which a charge gains an electron less that at which it loses one. It is given only at sites where every carrier is on or beside the defect, and the spin on the Cu changes in both steps with no bond between anions made or broken, so its mean needn't be the difference of the mean levels. A carrier counts as spread if under about half of it lies in a sphere of 15 atoms' volume. So small a cell can't hold a shallow, hydrogen-like state. A state with no unpaired electron is spin-restricted. Each method has its own state of each charge, which is the lowest that it found, except that one with a spread carrier has to be 0.7 eV lower to count, and one with a carrier trapped elsewhere 0.5 eV. Charges that weren't tried can be lower, as the film itself can trap further carriers. A bond is any contact within 0.45 Å of the covalent radii's sum that no third atom bridges at over 80°. Formation energies have the Fermi level at the method's own valence edge, and exchange atoms with fcc Cu. They leave out what the glass itself gained, where undoing the defect shows a gain. If the Cu held all the change, its formal valence would be the charge. An atom's spin or share is that in its Voronoi cell.", "charges_tried": ["+3", "+2", "+1", "0", "−1"], "site": "5 of 6", "place_angstrom": [9.74, 7.68, 8.31], "the_host_cells_atoms_by_number_of_bonds_in_r2scan": {"Nb": {"4": 1, "5": 11, "6": 17, "7": 1}, "O": {"1": 2, "2": 53, "3": 20}}, "structure_before_relaxing_made_from_the_r2scan_host": {"lattice_angstrom": [[11.765, 0.346, 0.463], [0.338, 11.772, 0.193], [0.458, 0.195, 11.737]], "positions_angstrom": {"Nb1": [0.79, 10.2, 6.24], "Nb2": [12.47, 1.19, 11.89], "Nb3": [1.49, 6.69, 4.78], "Nb4": [5.29, 5.58, -1.07], "Nb5": [4.36, 4.09, 1.73], "Nb6": [7.55, 4.98, 6.65], "Nb7": [2.2, 2.2, 2.09], "Nb8": [11.24, 4.15, 4.34], "Nb9": [8.35, 6.76, 0.3], "Nb10": [4.8, 3.25, 8.21], "Nb11": [9.08, 1.04, 11.5], "Nb12": [4.01, 11.77, 6.88], "Nb13": [5.08, 6.5, 4.51], "Nb14": [8.34, 4.84, 3.07], "Nb15": [8.82, 11.55, 6.56], "Nb16": [6.08, 11.18, 3.95], "Nb17": [5.52, 1.91, 11.16], "Nb18": [8.27, 1.8, 3.25], "Nb19": [3.33, 7.57, 1.54], "Nb20": [2.2, 5.88, 8.24], "Nb21": [0.61, 7.03, 11.44], "Nb22": [7.99, 2.19, 8.16], "Nb23": [2.38, 4.13, 10.76], "Nb24": [0.87, 10.51, 2.73], "Nb25": [4.65, 8.54, 8.69], "Nb26": [7.08, 8.17, 2.81], "Nb27": [10.36, 7.91, 3.52], "Nb28": [7.58, 8.54, 6.24], "Nb29": [1.49, 10.06, 9.87], "Nb30": [3.66, 10.77, 0.98], "O31": [5.0, 7.68, 2.79], "O32": [10.03, 5.67, 3.71], "O33": [2.4, 11.08, 11.59], "O34": [6.15, 8.44, 7.46], "O35": [8.79, 1.87, 9.79], "O36": [7.27, 10.56, 5.39], "O37": [6.18, 8.22, 4.78], "O38": [1.01, 4.97, 4.19], "O39": [5.41, 7.64, 10.11], "O40": [1.24, 6.86, 9.46], "O41": [8.56, 4.01, 7.96], "O42": [12.62, 10.05, 8.58], "O43": [7.14, 1.39, 11.82], "O44": [10.91, 3.61, 5.91], "O45": [2.01, 7.26, 0.27], "O46": [4.13, 2.13, 1.07], "O47": [5.83, 4.9, 9.09], "O48": [11.71, 11.99, 1.97], "O49": [2.35, 9.48, 2.19], "O50": [8.15, 4.3, 5.12], "O51": [5.01, 11.99, 11.35], "O52": [-0.39, 7.15, 4.54], "O53": [7.17, 3.37, 2.74], "O54": [10.77, 10.81, 6.53], "O55": [2.12, 0.3, 1.94], "O56": [8.61, 5.14, 1.19], "O57": [8.76, 0.69, 4.69], "O58": [9.37, 1.28, 7.24], "O59": [3.56, 5.47, 10.35], "O60": [3.63, 4.52, 7.63], "O61": [12.64, 12.24, 10.32], "O62": [10.8, 1.99, 11.67], "O63": [3.57, 7.28, 7.94], "O64": [3.97, 2.9, 10.03], "O65": [6.37, 3.26, 7.07], "O66": [7.06, 0.58, 7.3], "O67": [2.55, 4.09, 1.18], "O68": [3.44, 6.8, 5.23], "O69": [3.22, 9.37, 9.68], "O70": [2.2, 11.53, 6.79], "O71": [5.84, 5.68, 6.0], "O72": [1.29, 6.07, 6.66], "O73": [4.59, 11.41, 5.15], "O74": [4.83, 11.02, 2.43], "O75": [0.92, 5.17, 11.52], "O76": [8.89, 7.62, 2.11], "O77": [12.29, 9.37, 11.46], "O78": [0.57, 2.5, 2.91], "O79": [7.6, 6.19, 10.76], "O80": [6.26, 2.19, 9.37], "O81": [4.62, 9.24, 12.29], "O82": [9.64, 3.17, 3.31], "O83": [1.54, 4.19, 9.13], "O84": [4.03, 1.69, 7.37], "O85": [4.74, 5.02, 3.33], "O86": [11.38, 7.35, 1.97], "O87": [6.39, 1.06, 3.55], "O88": [2.25, 7.05, 3.0], "O89": [1.86, 2.34, 11.74], "O90": [3.43, 2.86, 3.23], "O91": [4.37, 5.96, 0.87], "O92": [8.67, 0.84, 1.8], "O93": [1.03, 11.16, 4.41], "O94": [6.87, 7.86, 0.9], "O95": [7.15, 10.0, 2.79], "O96": [8.67, 8.35, 4.41], "O97": [5.46, 3.9, 0.05], "O98": [7.09, 6.17, 3.48], "O99": [10.44, 7.38, 11.3], "O100": [9.7, 11.16, 11.33], "O101": [4.34, -1.3, 7.75], "O102": [11.19, 9.64, 3.36], "O103": [1.41, 8.65, 5.49], "O104": [8.65, 9.69, 7.24], "O105": [8.22, 6.78, 6.69], "Cu106": [9.74, 7.68, 8.31]}}, "gap_in_hse06_ev": 4.34, "gap_in_r2scan_ev": 3.25, "levels": [{"charges": "+3/+2", "above_valence_edge_in_hse06_ev": 0.97, "below_conduction_edge_in_hse06_ev": 3.37, "above_valence_edge_in_r2scan_ev": 0.79}, {"charges": "+2/+1", "above_valence_edge_in_hse06_ev": 2.55, "below_conduction_edge_in_hse06_ev": 1.78, "above_valence_edge_in_r2scan_ev": 1.83}, {"charges": "+1/0", "above_valence_edge_in_hse06_ev": 4.03, "below_conduction_edge_in_hse06_ev": 0.31, "above_valence_edge_in_r2scan_ev": 3.2, "notes_on_hse06": ["Here a carrier lies mainly on the film's atoms beyond the defect's first neighbours at charge 0, in a trap that the film has anyway or that the defect made."]}, {"charges": "0/−1", "above_valence_edge_in_hse06_ev": 4.19, "below_conduction_edge_in_hse06_ev": 0.15, "above_valence_edge_in_r2scan_ev": 3.4, "notes_on_hse06": ["Here a carrier lies mainly on the film's atoms beyond the defect's first neighbours at charge 0 and −1, in a trap that the film has anyway or that the defect made."]}], "vertical_levels": [{"from_charge": "+3", "to_charge": "+2", "above_valence_edge_in_hse06_ev": 2.2, "below_conduction_edge_in_hse06_ev": 2.14}, {"from_charge": "+2", "to_charge": "+3", "above_valence_edge_in_hse06_ev": -0.27, "below_conduction_edge_in_hse06_ev": 4.61, "notes_on_hse06": ["Here it lies within the valence band."]}, {"from_charge": "+2", "to_charge": "+1", "above_valence_edge_in_hse06_ev": 4.33, "below_conduction_edge_in_hse06_ev": 0.0}, {"from_charge": "+1", "to_charge": "+2", "above_valence_edge_in_hse06_ev": 1.21, "below_conduction_edge_in_hse06_ev": 3.12}], "u_by_charge_in_hse06_ev": {"+2": 1.58}, "states_in_hse06": [{"charge": "+3", "unpaired_electrons": 0, "carriers": "on or beside the defect", "lowest_of_the_charges_tried_at_fermi_levels": "below 0.97 eV", "formation_energy_in_r2scan_ev": -4.74, "correction_included_in_hse06_ev": 0.94, "bonds_of_the_added_Cu": "O at 1.78, O at 1.82, O at 1.86, O at 1.87 Å", "other_minima": [{"uncorrected_energy_over_this_in_hse06_ev": 0.1, "unpaired_electrons": 2, "carriers": "some trapped elsewhere in the film"}], "unpaired_electrons_tried_in_either_method": [0, 2], "starts": {"HSE06": 2, "r²SCAN": 23}, "largest_force_ev_per_angstrom": 0.027, "relaxed_positions_of_atoms_that_moved_over_0.15_angstrom": {"Nb1": [0.88, 10.32, 6.24], "Nb10": [4.68, 3.32, 8.27], "Nb11": [9.17, 1.22, 11.2], "Nb12": [4.18, 11.74, 6.98], "Nb15": [8.69, 11.48, 6.29], "Nb18": [8.39, 1.7, 3.1], "Nb22": [7.71, 2.18, 8.11], "Nb24": [0.72, 10.5, 2.7], "Nb28": [7.65, 8.39, 6.21], "O35": [8.8, 2.24, 9.76], "O41": [8.61, 3.74, 7.69], "O42": [12.14, 10.44, 8.74], "O43": [7.21, 1.37, 11.62], "O49": [2.18, 9.53, 2.18], "O53": [7.29, 3.26, 2.65], "O54": [10.76, 11.28, 6.9], "O57": [9.02, 0.53, 4.52], "O58": [8.64, 0.32, 8.04], "O61": [12.78, 12.42, 10.32], "O65": [6.26, 3.39, 7.16], "O66": [7.2, 1.15, 6.5], "O69": [3.09, 9.44, 9.36], "O70": [2.38, 11.29, 6.92], "O73": [4.72, 11.49, 5.24], "O87": [6.54, 0.97, 3.45], "O92": [8.68, 0.89, 1.56], "O93": [0.86, 11.1, 4.48], "O100": [10.07, 11.5, 10.51], "O101": [4.61, -1.26, 7.83], "O103": [1.36, 8.7, 5.77], "O104": [8.8, 9.6, 6.99], "Cu106": [10.51, 11.31, 8.71]}}, {"charge": "+2", "unpaired_electrons": 1, "carriers": "on or beside the defect", "lowest_of_the_charges_tried_at_fermi_levels": "above 0.97 eV and below 2.55 eV", "formation_energy_in_r2scan_ev": -3.95, "correction_included_in_hse06_ev": 0.52, "bonds_of_the_added_Cu": "O at 1.86, O at 1.95, O at 1.98, O at 2.05 Å", "atoms_with_most_spin": [{"atom": "Cu106", "spin": 0.73}], "other_minima": [{"uncorrected_energy_over_this_in_hse06_ev": 0.06, "unpaired_electrons": 1}], "unpaired_electrons_tried_in_either_method": [1], "starts": {"HSE06": 2, "r²SCAN": 20}, "largest_force_ev_per_angstrom": 0.047, "relaxed_positions_of_atoms_that_moved_over_0.15_angstrom": {"Nb11": [9.15, 1.25, 11.25], "Nb15": [8.73, 11.5, 6.34], "Nb18": [8.4, 1.72, 3.13], "Nb22": [7.73, 2.14, 8.11], "O35": [8.75, 2.27, 9.8], "O41": [8.61, 3.72, 7.68], "O42": [12.29, 10.34, 8.73], "O43": [7.18, 1.39, 11.67], "O53": [7.29, 3.28, 2.69], "O54": [10.77, 11.1, 6.78], "O57": [9.02, 0.57, 4.54], "O58": [8.76, 0.45, 8.0], "O61": [12.74, 12.37, 10.32], "O65": [6.26, 3.38, 7.16], "O66": [7.17, 1.11, 6.49], "O69": [3.16, 9.43, 9.45], "O70": [2.34, 11.33, 6.85], "O73": [4.71, 11.49, 5.21], "O80": [6.2, 2.03, 9.28], "O87": [6.54, 0.98, 3.45], "O92": [8.69, 0.91, 1.6], "O100": [9.98, 11.5, 10.68], "O101": [4.56, -1.27, 7.78], "O103": [1.34, 8.66, 5.7], "O104": [8.71, 9.62, 7.08], "Cu106": [10.56, 11.24, 8.81]}}, {"charge": "+1", "unpaired_electrons": 0, "carriers": "on or beside the defect", "lowest_of_the_charges_tried_at_fermi_levels": "above 2.55 eV and below 4.03 eV", "formation_energy_in_r2scan_ev": -2.12, "correction_included_in_hse06_ev": 0.21, "bonds_of_the_added_Cu": "O at 1.87, O at 1.88 Å", "unpaired_electrons_tried_in_either_method": [0, 2], "starts": {"HSE06": 1, "r²SCAN": 17}, "largest_force_ev_per_angstrom": 0.045, "relaxed_positions_of_atoms_that_moved_over_0.15_angstrom": {"O33": [2.35, 11.14, 11.45], "O35": [8.7, 2.08, 9.91], "O42": [12.78, 10.15, 8.54], "O58": [9.43, 1.06, 7.63], "O66": [7.14, 0.69, 7.16], "O70": [2.21, 11.61, 6.63], "O100": [9.58, 11.28, 11.25], "Cu106": [11.24, 12.64, 8.96]}}, {"charge": "0", "unpaired_electrons": 1, "carriers": "some trapped elsewhere in the film", "lowest_of_the_charges_tried_at_fermi_levels": "above 4.03 eV and below 4.19 eV", "formation_energy_in_r2scan_ev": 1.07, "bonds_of_the_added_Cu": "O at 1.87, O at 1.88 Å", "atoms_with_most_spin": [{"atom": "Nb4", "spin": 0.62, "from_the_added_atom_angstrom": 7.4, "bonds": "O at 1.81, O at 1.98, O at 2.01, O at 2.15, O at 2.19, O at 2.23 Å"}, {"atom": "Nb9", "spin": 0.12, "from_the_added_atom_angstrom": 7.0, "bonds": "O at 1.83, O at 1.86, O at 1.90, O at 1.92, O at 2.12 Å"}], "other_minima": [{"uncorrected_energy_over_this_in_hse06_ev": 0.62, "unpaired_electrons": 1}], "unpaired_electrons_tried_in_either_method": [1], "starts": {"HSE06": 3, "r²SCAN": 25}, "largest_force_ev_per_angstrom": 0.016, "relaxed_positions_of_atoms_that_moved_over_0.15_angstrom": {"O33": [2.35, 11.13, 11.44], "O35": [8.71, 2.03, 9.91], "O42": [12.74, 10.15, 8.54], "O58": [9.43, 1.05, 7.63], "O66": [7.14, 0.67, 7.17], "O70": [2.23, 11.6, 6.65], "Cu106": [11.24, 12.64, 8.96]}}, {"charge": "−1", "unpaired_electrons": 2, "carriers": "some trapped elsewhere in the film", "lowest_of_the_charges_tried_at_fermi_levels": "above 4.19 eV", "formation_energy_in_r2scan_ev": 4.48, "correction_included_in_hse06_ev": -0.12, "bonds_of_the_added_Cu": "O at 1.87, O at 1.88 Å", "atoms_with_most_spin": [{"atom": "Nb4", "spin": 0.64, "from_the_added_atom_angstrom": 7.4, "bonds": "O at 1.81, O at 1.98, O at 2.02, O at 2.14, O at 2.20, O at 2.24 Å"}, {"atom": "Nb16", "spin": 0.51, "from_the_added_atom_angstrom": 7.2, "bonds": "O at 1.78, O at 1.96, O at 1.97, O at 2.03, O at 2.04 Å"}, {"atom": "Nb9", "spin": 0.12, "from_the_added_atom_angstrom": 7.0, "bonds": "O at 1.83, O at 1.86, O at 1.90, O at 1.91, O at 2.13 Å"}], "other_minima": [{"uncorrected_energy_over_this_in_hse06_ev": 0.17, "unpaired_electrons": 0}, {"uncorrected_energy_over_this_in_hse06_ev": 0.27, "unpaired_electrons": 0}], "unpaired_electrons_tried_in_either_method": [0, 2], "starts": {"HSE06": 5, "r²SCAN": 25}, "largest_force_ev_per_angstrom": 0.024, "relaxed_positions_of_atoms_that_moved_over_0.15_angstrom": {"O33": [2.35, 11.14, 11.41], "O35": [8.71, 2.04, 9.91], "O36": [7.42, 10.51, 5.44], "O57": [8.86, 0.73, 4.8], "O58": [9.42, 1.07, 7.62], "O66": [7.13, 0.67, 7.19], "O73": [4.73, 11.34, 5.29], "O100": [9.59, 11.27, 11.29], "O101": [4.24, -1.27, 7.87], "Cu106": [11.23, 12.64, 8.95]}}], "notes_on_the_results": {"warnings": ["A later check found that this learned potential's quench tends to leave Nb₂O₅ too open. We haven't tested how that affects the defects."]}}